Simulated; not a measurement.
{"material": "amorphous SiO₂/largely crystalline HfO₂ with an oxide layer of 75% Ta and 25% Li", "family": "dipole layers between amorphous silica and largely crystalline hafnia", "design": {"dopant": "Li", "codopant": "Ta", "share": 75}, "added_cations_1e14_per_cm2": {"Li": 1.81, "Ta": 5.44}, "method": "Learned potentials made this structure. NEP89 quenched the two films, and PET-MAD relaxed them, and then, with every mass set to 25 u, melted the middle of the stack at 5000 K, held it at 3200 K for 4.5 ps, cooled it to 1400 K in 9 ps and then to 100 K, and relaxed it. r²SCAN at 500 eV (PAW, Γ point, dipole correction) then relaxed it for up to 12 steps, towards 0.12 eV/Å. Atoms tagged 0 stayed where the potentials put them, and those tagged 2 moved as one body. The undoped stacks' and crystalline oxides' values were calculated beforehand in the DFT code, with the same PAW files. A threshold shift is the vacuum step of a blank, which is the same stack with a layer of HfO₂, less this stack's.", "check_against_measurements": "This method missed its check: for six elements, differences between mean shifts were 0.32 V off, where 0.25 was allowed and predicting no change gives 0.44. That supports a large change's direction, and not its size. The other quantities are unchecked. No measured shift was compared for Li.", "limits": "There is no silicon channel, gate metal or fixed charge, and the layer was put at the interface by hand. The potentials have no explicit long-range electrostatics. PET-MAD's energies favour large dipoles more than r²SCAN's do, so it probably exaggerates differences between layers. The slab's free faces can set its gap. The melt's height is fixed by an assumed volume for each oxide, which the added thickness mostly repeats.", "note": "This is one small glass. Its step scatters from glass to glass by 0.6 to 1.2 V, depending on the layer, so only the mean of many is a prediction. A state's shares are as the DFT code divides it among the atoms, and another division would give other shares.", "zero_of_the_shifts": "The blank only adds HfO₂ to HfO₂, which should shift nothing, yet its vacuum step lies 0.26 ± 0.05 V from that of the stack with no layer, for an unknown cause. So the zero of these shifts is unsure by about that much, and those from the blank were mostly more negative than the measured ones.", "threshold_shift_of_all_cells_V": {"mean": -0.517, "standard_error": 0.08, "cells": 126, "mean_from_the_stack_with_no_layer": -0.257}, "r2SCAN": {"vacuum_step_hafnia_less_silica_eV": -1.385, "slab_gap_eV": 3.998, "highest_filled_state_shares": {"O": 0.94, "Si": 0.0, "Hf": 0.06, "Ta": 0.0, "Li": 0.0}, "lowest_empty_state_shares": {"O": 0.41, "Si": 0.0, "Hf": 0.53, "Ta": 0.06, "Li": 0.0}, "threshold_shift_V": -0.29, "largest_force_left_eV_per_angstrom": 0.379, "dopants": {"Li": {"effective_coordination_number": 2.7, "oxygen_bond_angstrom": 1.877, "share_of_its_oxygens_on_Si": 1.0, "share_of_its_oxygens_on_Hf": 0.2}, "Ta": {"effective_coordination_number": 4.89, "oxygen_bond_angstrom": 1.924, "share_of_its_oxygens_on_Si": 0.29, "share_of_its_oxygens_on_Hf": 0.68}}, "Si_O_Si_bridges": 43, "oxygens_on_one_Si": 10, "O_O_bonds": 0}, "structure_from_the_learned_potentials": {"cell_angstrom": [10.5, 10.5, 29.0], "elements": "O O O Si O O O Si Si Si O O O O Si O O O O O O O O O O Si Si O O O Si Si O Si O O Si O O O Si Si Si O Si O O Si O O O O O O O O Si O Si O O Si Si O Si O Si Si O Si O O O Hf O O Hf O O Hf O O O Hf O O Hf Hf Hf O O Hf Hf O O O Hf Hf O O O O O O O Hf O Hf Hf Hf O O O O O O O Hf O O Hf O O Hf O Hf O O O Hf Hf O Hf O O O O O O O O Hf Hf O O O O O Ta O O Ta O Li Ta Ta Ta O O O O O Ta O Li O O O", "tags": "100111011010110110000010100110101110001000001010011100100010110000110111221221111112122221112211212222122111121212221111221121111111212112222121111111111111111111111111", "positions_angstrom": [[8.735, 9.79, 11.781], [8.244, 7.063, 5.017], [1.873, 1.411, 6.836], [3.573, 6.771, 11.003], [1.949, 7.984, 18.153], [2.528, 6.216, 9.911], [1.326, 9.439, 7.105], [6.595, 6.391, 10.535], [9.93, 2.593, 9.478], [7.905, 9.722, 8.312], [7.15, 2.643, 12.328], [9.821, 8.393, 6.295], [7.309, 7.684, 11.219], [2.064, 2.945, 12.462], [4.308, 3.884, 6.225], [0.861, 10.091, 11.374], [5.666, 3.281, 10.029], [9.495, 9.501, 8.642], [7.973, 9.884, 5.102], [5.726, 4.216, 5.502], [7.394, 2.097, 5.369], [3.8, 10.243, 7.33], [10.151, 1.256, 12.927], [7.485, 3.846, 7.418], [7.384, 5.942, 9.164], [7.238, 3.66, 5.806], [0.405, 1.994, 6.585], [0.925, 2.729, 10.041], [6.61, 5.147, 11.569], [1.698, 5.361, 7.572], [4.745, 10.126, 13.003], [2.68, 9.256, 7.953], [3.168, 3.861, 10.259], [2.4, 9.615, 11.11], [9.356, 1.404, 10.434], [7.784, 0.582, 7.432], [1.443, 4.853, 6.042], [3.001, 4.612, 5.531], [3.695, 5.769, 12.243], [8.394, 4.509, 5.027], [8.338, 4.94, 8.276], [3.43, 1.327, 7.226], [1.965, 6.646, 8.511], [0.536, 7.417, 8.568], [7.286, 9.308, 11.223], [4.382, 4.26, 7.829], [9.154, 4.024, 9.387], [0.031, 8.687, 7.698], [7.431, 8.528, 7.274], [2.529, 9.724, 9.499], [2.836, 8.111, 11.523], [3.476, 10.446, 12.007], [0.649, 3.451, 5.949], [0.347, 5.81, 5.238], [7.076, 9.786, 9.674], [4.195, 2.248, 6.138], [9.213, 5.822, 5.553], [9.158, 5.789, 7.18], [6.118, 3.577, 11.59], [9.852, 1.128, 5.705], [5.041, 6.878, 10.298], [1.758, 3.657, 11.006], [8.248, 0.815, 5.878], [3.086, 7.684, 7.892], [8.273, 8.459, 5.858], [10.147, 2.132, 7.981], [0.402, 5.187, 13.003], [4.28, 3.351, 9.199], [3.798, 1.894, 8.698], [9.937, 0.355, 11.581], [0.869, 4.956, 11.439], [6.086, 9.953, 12.094], [9.227, 1.123, 21.707], [5.304, 9.96, 22.408], [4.903, 8.092, 18.05], [4.03, 2.817, 23.606], [5.503, 6.28, 22.095], [3.284, 7.346, 15.963], [9.554, 8.024, 21.371], [3.811, 4.789, 19.554], [7.694, 3.533, 18.843], [10.238, 5.986, 19.95], [1.688, 0.621, 14.873], [2.923, 7.843, 23.352], [3.617, 9.822, 16.247], [1.135, 4.493, 21.912], [5.397, 2.747, 22.065], [7.857, 1.08, 23.244], [0.466, 6.489, 21.895], [5.025, 2.522, 16.198], [10.214, 2.247, 18.58], [8.434, 10.069, 16.833], [2.683, 4.496, 23.215], [3.484, 9.798, 23.8], [9.032, 3.999, 21.386], [7.323, 6.864, 20.927], [0.065, 2.691, 22.172], [3.841, 1.036, 19.538], [6.102, 8.228, 22.897], [6.952, 6.068, 23.593], [3.889, 4.4, 21.57], [6.417, 4.466, 21.688], [4.748, 8.778, 13.97], [8.817, 9.601, 23.206], [1.229, 8.438, 22.442], [3.944, 5.557, 16.458], [0.093, 10.17, 19.746], [3.547, 1.356, 15.714], [8.409, 5.141, 19.753], [8.078, 7.702, 22.767], [6.566, 9.429, 16.152], [9.226, 2.75, 23.725], [4.836, 2.932, 19.763], [1.552, 2.826, 23.778], [1.653, 6.251, 23.656], [1.207, 0.834, 22.237], [5.454, 9.334, 20.37], [6.566, 8.114, 19.277], [2.756, 9.894, 19.672], [5.094, 4.692, 17.876], [10.314, 9.93, 21.644], [3.957, 7.87, 21.694], [10.291, 2.433, 15.699], [9.127, 3.098, 17.174], [6.241, 0.137, 23.983], [6.066, 2.615, 17.862], [8.016, 9.147, 18.482], [1.983, 2.004, 19.933], [7.432, 6.399, 18.356], [3.479, 8.069, 19.601], [1.703, 8.994, 16.31], [8.517, 6.434, 15.394], [7.989, 4.394, 23.091], [7.389, 3.939, 16.242], [6.52, 1.019, 21.679], [2.285, 6.34, 20.043], [4.49, 4.756, 14.805], [6.751, 2.832, 23.574], [9.382, 6.126, 23.103], [3.907, 1.021, 21.73], [4.108, 6.108, 23.614], [0.884, 6.253, 18.287], [2.782, 1.216, 23.376], [4.958, 6.354, 19.983], [2.562, 2.988, 14.864], [5.784, 6.639, 15.99], [10.186, 3.835, 13.512], [2.451, 5.026, 17.814], [7.356, 5.755, 16.574], [8.992, 9.146, 15.081], [9.576, 5.022, 17.74], [0.845, 2.159, 14.188], [0.284, 7.252, 16.486], [8.843, 2.811, 12.738], [10.012, 7.638, 14.747], [3.365, 4.317, 13.423], [0.982, 0.922, 18.696], [4.781, 3.376, 12.536], [7.843, 1.462, 17.074], [10.02, 6.54, 13.162], [0.225, 10.215, 17.116], [2.651, 1.25, 17.633], [4.977, 8.534, 15.852], [5.374, 0.852, 18.342], [5.962, 2.298, 13.856], [1.129, 8.524, 14.468], [4.748, 0.837, 14.078], [1.745, 5.341, 13.918]]}, "structure_after_r2SCAN": {"cell_angstrom": [10.5, 10.5, 29.0], "elements": "O O O Si O O O Si Si Si O O O O Si O O O O O O O O O O Si Si O O O Si Si O Si O O Si O O O Si Si Si O Si O O Si O O O O O O O O Si O Si O O Si Si O Si O Si Si O Si O O O Hf O O Hf O O Hf O O O Hf O O Hf Hf Hf O O Hf Hf O O O Hf Hf O O O O O O O Hf O Hf Hf Hf O O O O O O O Hf O O Hf O O Hf O Hf O O O Hf Hf O Hf O O O O O O O O Hf Hf O O O O O Ta O O Ta O Li Ta Ta Ta O O O O O Ta O Li O O O", "tags": "100111011010110110000010100110101110001000001010011100100010110000110111221221111112122221112211212222122111121212221111221121111111212112222121111111111111111111111111", "positions_angstrom": [[8.851, 9.873, 11.778], [8.244, 7.063, 5.017], [1.873, 1.411, 6.836], [3.662, 6.809, 10.926], [2.387, 8.347, 18.221], [2.574, 6.22, 9.891], [1.326, 9.439, 7.105], [6.659, 6.48, 10.49], [10.029, 2.66, 9.466], [7.905, 9.722, 8.312], [7.415, 2.727, 12.096], [9.821, 8.393, 6.295], [7.392, 7.745, 11.219], [2.171, 2.905, 12.398], [4.308, 3.884, 6.225], [0.998, 10.115, 11.43], [5.796, 3.287, 9.902], [9.495, 9.501, 8.642], [7.973, 9.884, 5.102], [5.726, 4.216, 5.502], [7.394, 2.097, 5.369], [3.8, 10.243, 7.33], [10.354, 1.258, 13.039], [7.485, 3.846, 7.418], [7.432, 6.004, 9.13], [7.238, 3.66, 5.806], [0.405, 1.994, 6.585], [1.05, 2.938, 9.876], [6.653, 5.212, 11.489], [1.698, 5.361, 7.572], [4.882, 10.143, 13.082], [2.68, 9.256, 7.953], [3.316, 3.879, 10.29], [2.529, 9.637, 11.135], [9.602, 1.507, 10.538], [7.784, 0.582, 7.432], [1.443, 4.853, 6.042], [3.001, 4.612, 5.531], [3.846, 5.759, 12.106], [8.394, 4.509, 5.027], [8.338, 4.94, 8.276], [3.43, 1.327, 7.226], [1.965, 6.646, 8.511], [0.536, 7.417, 8.568], [7.395, 9.371, 11.246], [4.382, 4.26, 7.829], [9.162, 4.041, 9.39], [0.031, 8.687, 7.698], [7.431, 8.528, 7.274], [2.59, 9.736, 9.514], [2.93, 8.12, 11.514], [3.614, 10.437, 12.067], [0.649, 3.451, 5.949], [0.347, 5.81, 5.238], [7.118, 9.829, 9.7], [4.195, 2.248, 6.138], [9.213, 5.822, 5.553], [9.158, 5.789, 7.18], [6.285, 3.619, 11.44], [9.852, 1.128, 5.705], [5.12, 6.992, 10.216], [1.874, 3.701, 10.985], [8.248, 0.815, 5.878], [3.086, 7.684, 7.892], [8.273, 8.459, 5.858], [10.147, 2.132, 7.981], [0.635, 5.227, 13.071], [4.348, 3.337, 9.178], [3.798, 1.894, 8.698], [10.096, 0.402, 11.659], [1.008, 4.989, 11.486], [6.239, 10.043, 12.167], [9.745, 1.441, 21.703], [5.821, 10.278, 22.404], [5.388, 8.351, 18.049], [4.547, 3.135, 23.602], [6.02, 6.599, 22.091], [3.688, 7.239, 16.134], [10.087, 8.342, 21.382], [4.369, 5.143, 19.557], [7.984, 3.807, 18.795], [10.792, 6.318, 19.919], [2.004, 0.715, 14.974], [3.441, 8.161, 23.348], [3.891, 9.898, 16.257], [1.653, 4.811, 21.909], [5.914, 3.065, 22.061], [8.374, 1.399, 23.24], [0.983, 6.808, 21.891], [4.877, 3.178, 16.401], [10.181, 2.324, 18.666], [8.601, 10.246, 16.694], [3.2, 4.814, 23.211], [4.002, 10.116, 23.797], [9.556, 4.298, 21.362], [7.842, 7.206, 20.964], [0.582, 3.01, 22.168], [3.983, 1.412, 19.507], [6.62, 8.547, 22.893], [7.469, 6.386, 23.589], [4.407, 4.718, 21.566], [6.935, 4.784, 21.684], [4.885, 8.798, 14.008], [9.335, 9.92, 23.202], [1.746, 8.756, 22.439], [4.388, 5.392, 16.351], [0.572, 10.28, 19.723], [3.872, 1.487, 15.84], [9.011, 5.312, 19.639], [8.596, 8.02, 22.763], [6.83, 9.481, 16.045], [9.743, 3.068, 23.721], [5.236, 3.179, 19.704], [2.07, 3.144, 23.774], [2.171, 6.57, 23.652], [1.725, 1.152, 22.233], [6.052, 9.614, 20.376], [7.065, 8.333, 19.318], [3.325, 10.155, 19.946], [5.701, 5.067, 17.874], [10.832, 10.249, 21.64], [4.474, 8.188, 21.69], [10.666, 2.552, 15.763], [9.394, 3.269, 17.105], [6.758, 0.456, 23.979], [6.349, 2.878, 17.816], [8.411, 9.4, 18.391], [2.151, 2.278, 19.816], [7.961, 6.624, 18.39], [4.007, 8.386, 19.594], [1.92, 9.296, 16.378], [8.923, 6.523, 15.639], [8.507, 4.712, 23.087], [7.668, 4.076, 16.211], [7.038, 1.337, 21.675], [2.872, 6.62, 20.01], [4.846, 4.974, 14.488], [7.268, 3.151, 23.57], [9.899, 6.444, 23.099], [4.424, 1.339, 21.726], [4.626, 6.427, 23.61], [1.478, 6.505, 18.309], [3.3, 1.535, 23.372], [5.526, 6.686, 19.987], [2.889, 3.024, 14.773], [6.121, 6.706, 15.887], [10.39, 3.887, 13.581], [2.978, 5.141, 17.899], [7.596, 5.892, 16.682], [9.302, 9.216, 15.026], [10.11, 5.029, 17.861], [1.138, 2.214, 14.191], [0.665, 7.478, 16.627], [9.086, 2.919, 12.665], [10.35, 7.717, 14.848], [3.634, 4.328, 13.312], [1.057, 1.144, 18.601], [4.988, 3.28, 12.408], [8.004, 1.653, 16.992], [10.303, 6.607, 13.276], [0.343, 10.444, 17.076], [2.715, 1.249, 17.571], [5.197, 8.553, 15.909], [5.311, 1.179, 17.996], [6.228, 2.084, 13.381], [1.46, 8.628, 14.559], [4.968, 0.894, 14.149], [2.017, 5.326, 13.919]]}, "run_times": ["melt and quench of 2 cells with the learned potential PET-MAD, 64 runs (168 atoms): 2,199 to 11,601 s each on 4 vCPUs (AMD EPYC, Intel Xeon).", "r²SCAN relaxation, 127 runs (168 atoms): 124 to 690 s each on 16 vCPUs (AMD EPYC, Intel Xeon).", "HSE06 single point, 4 runs (168 atoms): 436 to 1,161 s each on 16 vCPUs (AMD EPYC, Intel Xeon)."]}